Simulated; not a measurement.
{"formula": "TcSCl3", "space_group": "P-1", "property": "magnetic ground state among collinear orders", "method": {"name": "r²SCAN+rVV10", "program": "dft", "known_error": "On insulators without a U in our tests, it told rightly whether a magnet has a net moment or is an antiferromagnet in 124 of 135, missed measured ordered moments by 0.4 μB on average, and gave an order to 9 of 22 that really have none. Its competing phases and elements may have used any of our builds. Put on one zero, their energies agreed within 0.13 meV per atom in nine of ten, but about one magnetic run in fifty ended in another state."}, "notes": ["The moments are spins alone, and a site's is that within a sphere whose radius is about 0.4 of its atom's shortest bond. That holds only a third to three quarters of a 4d or 5d ion's spin.", "A label such as Tc1 counts that element's sites, in the structure's order.", "Without a U, the gap in r²SCAN+rVV10 of a compound with moments on an open d shell can be several times too narrow."], "structure": {"cell": {"a": 6.748, "b": 6.944, "c": 11.811, "alpha": 74.6, "beta": 74.32, "gamma": 72.17}, "sites": [["Tc", "2i", 0.0229, 0.0378, 0.1419], ["Tc", "2i", 0.375, 0.8293, 0.6255], ["S", "2i", 0.1006, 0.2775, 0.21], ["S", "2i", 0.1448, 0.6286, 0.6598], ["Cl", "2i", 0.0808, 0.2136, 0.9374], ["Cl", "2i", 0.0842, 0.1374, 0.6566], ["Cl", "2i", 0.3385, 0.4414, 0.4014], ["Cl", "2i", 0.3556, 0.7747, 0.8369], ["Cl", "2i", 0.3613, 0.8418, 0.1238], ["Cl", "2i", 0.3839, 0.9339, 0.4152]], "relaxed_in": "r²SCAN+rVV10", "starting_structure": "a calculated one from the Alexandria database"}, "values": {"magnetic_order": "antiferromagnetic", "kind_of_order_is_decided_in_this_method": true, "net_moment_μB_per_formula_unit": 0.0, "site_moments_μB": {"Tc1": [1.64, -1.64], "Tc2": [1.67, -1.67], "S1": [0.04, -0.04], "S2": [0.04, -0.04], "Cl6": [0.04, -0.04], "Cl1": [0.03, -0.03], "Cl5": [0.14, -0.14], "Cl3": [0.13, -0.13]}, "list_of_orders": [{"order": "the ground state's order (spins opposed in all of the Tc1–Tc2 pairs at 3.38 Å, none of the Tc1–Tc1 pairs at 3.63 Å, none of the Tc2–Tc2 pairs at 3.64 Å, all at 5.69 Å and none of the Tc1–Tc2 pairs at 5.88 Å)", "energy_meV_per_magnetic_atom": -61}, {"order": "spins opposed in all of the Tc1–Tc2 pairs at 3.38 Å, none of the Tc1–Tc1 pairs at 3.63 Å, none of the Tc2–Tc2 pairs at 3.64 Å, none at 5.69 Å and none of the Tc1–Tc2 pairs at 5.88 Å", "energy_meV_per_magnetic_atom": -59}, {"order": "spins opposed in all of the Tc1–Tc2 pairs at 3.38 Å, all of the Tc1–Tc1 pairs at 3.63 Å, none of the Tc2–Tc2 pairs at 3.64 Å, all at 5.69 Å and none of the Tc1–Tc2 pairs at 5.88 Å", "energy_meV_per_magnetic_atom": -58}, {"order": "parallel spins", "energy_meV_per_magnetic_atom": 0}]}, "ground_state": {"method": "r²SCAN+rVV10", "program": "dft", "energy_above_hull_meV_per_atom": 64}, "notes_on_the_results": {"notes": ["By their coarse meshes of k-points, the list's energies can be several meV off. The list's structure is the one to which the ground state's order relaxed, which favours that order. Once they have relaxed too, others can lie far closer to it.", "The crystal's relaxation began in space group C2/c with 20 atoms in the primitive cell, and didn't keep that symmetry.", "Spins are opposed in all of the Tc1–Tc2 pairs at 3.38 Å and in none of the Tc1–Tc1 pairs at 3.63 Å.", "This is the lowest state found from 32 collinear starts. The list's distances and energies, per Tc, are from rougher runs with fewer k-points, on one structure close to the final one. With the two compared states relaxed and with the full k-points, this state lies 9.7 meV per Tc below parallel spins. The list leaves out further states."]}}